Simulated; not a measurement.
{"formula": "K3CoF6", "space_group": "C2/m", "property": "dielectric response", "method": {"name": "r²SCAN+U (U = 2.3 eV on Co) finite displacements for the vibrations and the Born charges, by forces and Berry phases, and HSE06 perturbation theory for the electronic permittivity, at 0 K, in its magnetic order", "program": "dft", "known_error": "In our tests of this method on magnetic insulators in which HSE06 gave a value, most of them with a U, the electronic permittivity was typically 5% from the measured one (12 crystals, whose mean errors reached 10%), and the static one typically 7% (15, many measured at room temperature, whose mean errors reached 21%)."}, "notes": ["Perturbation theory here doesn't take r²SCAN with spin, so the electronic permittivity is HSE06's, on the same structure.", "The indices and the reflectance, at normal incidence, hold well below the gap and above the vibrations, and the polarisability is by Clausius and Mossotti's relation. A single permittivity is a mean over directions, and the single index and the reflectance follow from the mean electronic permittivity. The principal indices are listed lowest first, and the birefringence is their spread.", "Tensors have x along a and y in the plane of a and b, and a Born tensor is that of the atom at its site's listed position, with a row for each direction of the field. An element's sites are numbered in the structure's order.", "The listed frequencies are harmonic, at Γ and transverse, with each degenerate set given once. Stability away from Γ wasn't calculated.", "The remaining notes are on the crystal's structure and ground state.", "In our tests on five chlorides and bromides, the gap in r²SCAN with a U was up to 1.5 eV too narrow. We have tested no fluoride, whose gap may be several eV too narrow.", "r²SCAN+U can choose the wrong magnetic order, or give one to a crystal that really has none.", "With a U, an order of the d orbitals can distort a crystal far more than it really does."], "caution": "Some of these results are doubtful; see the notes after them.", "values": {"static_permittivity": 7.13, "electronic_permittivity": 2.07, "ionic_permittivity": 5.06, "refractive_index": 1.44, "principal_refractive_indices": [1.432, 1.439, 1.44], "birefringence": 0.008, "reflectance_below_the_gap": 0.032, "electronic_polarisability_Å3_per_formula_unit": 10.2, "static_permittivity_tensor": [[7.24, 0, 0.02], [0, 9.29, 0], [0.02, 0, 4.85]], "electronic_permittivity_tensor": [[2.07, 0, -0.01], [0, 2.07, 0], [-0.01, 0, 2.06]], "born_charges_e": [{"site": "K1", "mean": 1.26, "tensor": [[1.22, 0, -0.08], [0, 1.2, 0], [0.06, 0, 1.35]]}, {"site": "K2", "mean": 1.17, "tensor": [[1.16, 0, 0.01], [0, 1.19, 0], [-0.05, 0, 1.17]]}, {"site": "Co", "mean": 2.94, "tensor": [[3.01, 0, -0.08], [0, 2.99, 0], [-0.11, 0, 2.83]]}, {"site": "F1", "mean": -1.09, "tensor": [[-1.09, 0, -0.42], [0, -0.81, 0], [-0.4, 0, -1.36]]}, {"site": "F2", "mean": -1.09, "tensor": [[-1.09, 0.34, 0.24], [0.36, -1.23, -0.27], [0.24, -0.26, -0.95]]}], "infrared_active_frequencies_cm-1": [82, 112, 134, 143, 151, 168, 192, 195, 198, 272, 283, 285, 435, 473, 484], "permittivity_that_each_adds": [1.81, 1.18, 0.05, 0.27, 0.22, 0.29, 0.38, 0.03, 0.03, 0.04, 0.08, 0.08, 0.22, 0.19, 0.19], "other_optical_frequencies_cm-1": [19, 64, 110, 113, 129, 142, 185, 242, 244, 263, 378, 522], "highest_polar_longitudinal_frequency_cm-1": 556}, "structure": {"cell": {"a": 10.35, "b": 6.025, "c": 6.216, "beta": 122.82}, "sites": [["K", "2a", 0, 0, 0], ["K", "4i", 0.2415, 0, 0.7308], ["Co", "2d", 0, 0.5, 0.5], ["F", "4i", 0.2909, 0, 0.1975], ["F", "8j", 0.055, 0.2738, 0.349]], "relaxed_in": "r²SCAN+U (U = 2.3 eV on Co)", "starting_structure": "a calculated one from the Materials Cloud three-dimensional crystals database, as copied in the data set Massive Atomic Diversity"}, "ground_state": {"method": "r²SCAN+U", "program": "dft", "energy_above_hull_meV_per_atom": 6, "magnetic_order": "antiferromagnetic"}, "notes_on_the_results": {"notes": ["Of the 5.06 that the ions add to the mean permittivity, 1.81 comes from the vibration at 82 cm⁻¹ (kinetic energy 51% K and 46% F) and 1.18 from that at 112 cm⁻¹ (68% K and 26% F). The polar vibrations' mean frequency, weighted by what each adds and taken over inverse squares, is 110 cm⁻¹.", "The lowest optical vibration's kinetic energy is 72% F and 28% K, and the highest one's 100% F.", "The lowest frequency is too near zero to tell whether the crystal would distort, since for such a vibration a real one under 20 cm⁻¹ can't be told from an imaginary one.", "The structure's symmetry forbids piezoelectricity.", "For comparison, the crystal was relaxed again and calculated wholly in PBEsol, with a U of 3.32 eV on Co. Its volume there is 0.2% larger. Its gap on the k-mesh is then 2.03 eV. That gives a mean electronic permittivity of 2.27 and no firm static one, with the lowest vibration at 37i cm⁻¹. That relaxation, and any run in PBEsol with phonons or Berry phases, count in this record's times, but not in its values.", "The remaining notes are on the crystal's structure and ground state.", "The crystal's relaxation began in space group Fm-3m with 10 atoms in the primitive cell, and didn't keep that symmetry.", "The crystal lies 6 meV per atom above another structure of this formula, one built by analogy with a form of Na₃NiF₆, in space group P2_1/c."]}, "run_times": {"this_property": ["r²SCAN+U finite-difference Γ-point phonons with their ground state (20 atoms, 64 k-points, spin-polarised): 5.3 min on 16 vCPUs (AMD EPYC).", "r²SCAN+U single point with Berry-phase polarisation, 19 runs (20 atoms, 75 k-points, spin-polarised): 14 to 59 s each on 16 vCPUs (AMD EPYC), summing to 11 min.", "HSE06 single point (20 atoms, 15 k-points, spin-polarised): 4.6 min on 16 vCPUs (AMD EPYC).", "HSE06 DFPT permittivity and Born charges with their ground state (20 atoms, 15 k-points, further k-points of its own for the field's response, spin-polarised): 96 s on 32 vCPUs (AMD EPYC).", "PBEsol+U single point, 4 runs (20 atoms, spin-polarised): from 13 s (18 k-points, light settings) to 21 s (30 k-points) on 4 vCPUs (AMD EPYC), summing to 68 s.", "PBEsol+U single point (20 atoms, 108 k-points, spin-polarised): 15 s on 16 vCPUs (AMD EPYC).", "PBEsol+U search for the lowest filling of the orbitals, 2 runs (20 atoms, 15 k-points, spin-polarised, light settings): 19 to 61 s each on 4 vCPUs (AMD EPYC).", "PBEsol+U relaxation (20 atoms, 30 k-points, spin-polarised, 4 steps): 13 s on 16 vCPUs (AMD EPYC).", "PBEsol+U single point with band energies, 2 runs (20 atoms, 108 k-points, spin-polarised): 23 s (bands at 50 k-points) and 26 s (bands at 77 k-points) on 16 vCPUs (AMD EPYC).", "PBEsol+U DFPT Γ-point phonons, permittivity and Born charges with their ground state (20 atoms, 64 k-points, 64-point k-mesh for the field's response in a reduced basis, spin-polarised): 83 min on 16 vCPUs (AMD EPYC).", "Together these used 29 vCPU-hours."]}}